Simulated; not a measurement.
{"formula": "Li4SnS4", "space_group": "Pnma", "property": "phonon spectrum", "method": {"name": "harmonic phonons by finite displacements in r²SCAN", "program": "The DFT code for the forces and phonopy 4.13 for the interpolation, with our own scripts for the force constants and sums", "known_error": "In our tests of r²SCAN on insulators without moments, the highest optical frequency at Γ, without any longitudinal shift, was typically 1.3% from the measured one (91 crystals) and the entropy at 298 K 1.2% (62), with nine in ten within about 6 and 4%, but one soft polar mode was 30% too low."}, "notes": ["The force constants are from frozen waves at 8 distinct wavevectors, on a superlattice that is at least 12 Å across.", "The LO–TO splitting is from Born charges and ε∞ found by perturbation theory with r²SCAN.", "The optical frequencies at Γ are without the shift of the longitudinal modes.", "The sums over the modes are given whether or not the crystal survives to each temperature, and leave out anharmonicity and thermal expansion.", "An instability between the calculated wavevectors could be missed, as could a weak one to a uniform strain.", "The Debye temperature is that of a Debye spectrum with the same mean frequency, and can lie far from the usual one, which rests on the sound waves.", "The dispersion's lines are in the reciprocal axes of the conventional cell, and run from Γ up to the wave that doubles the primitive cell. A point with * is interpolated, which is least sure for the lowest branches, and can make a real mode imaginary. At ζ = 0 the longitudinal modes have their shift for that direction. Only the lowest and the highest modes are listed, and … stands for the rest.", "Wavevectors q are in the reciprocal axes of the conventional cell.", "The values leave out spin–orbit coupling.", "The remaining notes are on the crystal's structure and ground state.", "The gap in r²SCAN is typically 20 to 30% too narrow, by our tests."], "caution": "The crystal's structure or ground state is in some doubt; see the notes after the results.", "structure": {"cell": {"a": 14.254, "b": 7.89, "c": 6.349}, "sites": [["Li", "4a", 0, 0, 0], ["Li", "4c", 0.0911, 0.25, 0.3732], ["Li", "8d", 0.1775, 0.5041, 0.822], ["Sn", "4c", 0.4084, 0.25, 0.8578], ["S", "4c", 0.0692, 0.25, 0.7648], ["S", "4c", 0.418, 0.25, 0.2342], ["S", "8d", 0.1603, 0.0003, 0.2135]], "relaxed_in": "r²SCAN", "starting_structure": "a calculated one from the Materials Project"}, "values": {"has_imaginary_modes": false, "highest_frequency_cm-1": 475, "optical_frequencies_at_gamma_cm-1": [35, 46, 63, 65, 66, 67, 68, 72, 74, 78, 89, 98, 100, 111, 112, 115, 123, 124, 124, 129, 138, 139, 139, 140, 141, 147, 148, 151, 154, 156, 157, 168, 171, 171, 174, 174, 178, 182, 189, 195, 198, 200, 201, 201, 222, 223, 227, 230, 236, 236, 236, 237, 239, 246, 246, 247, 248, 253, 261, 262, 263, 269, 270, 303, 304, 321, 323, 324, 328, 329, 329, 330, 331, 334, 335, 340, 340, 343, 346, 352, 354, 355, 357, 359, 362, 362, 362, 364, 364, 367, 367, 373, 380, 384, 392, 399, 401, 404, 406, 410, 416, 420, 429, 450, 469], "highest_longitudinal_frequency_at_gamma_cm-1": 475, "frequencies_at_zone_boundary_cm-1": {"q = (1/2, 0, 0)": [24, 24, 29, 29, 51, 51, 64, 64, 67, 67, 72, 72, 86, 86, 103, 103, 111, 111, 115, 115, 124, 124, 128, 128, 139, 139, 148, 148, 148, 148, 152, 152, 156, 156, 169, 169, 169, 169, 181, 181, 185, 185, 195, 195, 196, 196, 213, 213, 226, 226, 233, 233, 235, 235, 237, 237, 249, 249, 249, 249, 263, 263, 266, 266, 266, 266, 306, 306, 324, 324, 325, 325, 329, 329, 330, 330, 334, 334, 342, 342, 346, 346, 354, 354, 360, 360, 361, 361, 362, 362, 364, 364, 369, 369, 382, 382, 392, 392, 402, 402, 416, 416, 416, 416, 419, 419, 472, 472], "q = (0, 0, 1/2)": [38, 38, 54, 54, 66, 66, 73, 73, 77, 77, 79, 79, 97, 97, 106, 106, 107, 107, 109, 109, 111, 111, 116, 116, 119, 119, 126, 126, 137, 137, 143, 143, 149, 149, 151, 151, 158, 158, 162, 162, 187, 187, 191, 191, 209, 209, 227, 227, 235, 235, 239, 239, 239, 239, 246, 246, 253, 253, 259, 259, 259, 259, 272, 272, 284, 284, 304, 304, 323, 323, 326, 326, 327, 327, 330, 330, 338, 338, 352, 352, 357, 357, 358, 358, 360, 360, 361, 361, 364, 364, 370, 370, 373, 373, 381, 381, 395, 395, 406, 406, 407, 407, 424, 424, 430, 430, 452, 452], "q = (1/2, 0, 1/2)": [38, 38, 60, 60, 65, 65, 70, 70, 77, 77, 80, 80, 99, 99, 100, 100, 107, 107, 108, 108, 116, 116, 116, 116, 121, 121, 123, 123, 137, 137, 141, 141, 144, 144, 152, 152, 159, 159, 161, 161, 186, 186, 195, 195, 219, 219, 220, 220, 234, 234, 236, 236, 240, 240, 246, 246, 252, 252, 259, 259, 259, 259, 272, 272, 284, 284, 305, 305, 323, 323, 327, 327, 328, 328, 329, 329, 337, 337, 353, 353, 356, 356, 357, 357, 360, 360, 363, 363, 365, 365, 370, 370, 374, 374, 378, 378, 395, 395, 406, 406, 406, 406, 425, 425, 431, 431, 452, 452], "q = (0, 1/2, 0)": [48, 48, 50, 50, 55, 55, 63, 63, 76, 76, 87, 87, 87, 87, 91, 91, 119, 119, 121, 121, 135, 135, 137, 137, 151, 151, 151, 151, 156, 156, 157, 157, 166, 166, 170, 170, 171, 171, 176, 176, 186, 186, 186, 186, 188, 188, 189, 189, 223, 223, 224, 224, 239, 239, 242, 242, 244, 244, 249, 249, 258, 258, 265, 265, 290, 290, 291, 291, 324, 324, 326, 326, 330, 330, 333, 333, 337, 337, 338, 338, 339, 339, 344, 344, 355, 355, 358, 358, 369, 369, 370, 370, 373, 373, 384, 384, 391, 391, 399, 399, 411, 411, 416, 416, 441, 441, 444, 444], "q = (1/2, 1/2, 0)": [50, 50, 50, 50, 58, 58, 58, 58, 82, 82, 82, 82, 87, 87, 87, 87, 120, 120, 120, 120, 137, 137, 137, 137, 151, 151, 151, 151, 162, 162, 162, 162, 167, 167, 167, 167, 173, 173, 173, 173, 180, 180, 180, 180, 189, 189, 189, 189, 225, 225, 225, 225, 240, 240, 240, 240, 246, 246, 246, 246, 262, 262, 262, 262, 290, 290, 290, 290, 325, 325, 325, 325, 331, 331, 331, 331, 338, 338, 338, 338, 342, 342, 342, 342, 357, 357, 357, 357, 370, 370, 370, 370, 377, 377, 377, 377, 400, 400, 400, 400, 410, 410, 410, 410, 443, 443, 443, 443], "q = (0, 1/2, 1/2)": [56, 56, 62, 62, 67, 67, 70, 70, 88, 88, 91, 91, 94, 94, 96, 96, 107, 107, 115, 115, 120, 120, 122, 122, 124, 124, 130, 130, 140, 140, 152, 152, 156, 156, 166, 166, 171, 171, 172, 172, 176, 176, 179, 179, 194, 194, 200, 200, 231, 231, 231, 231, 248, 248, 248, 248, 250, 250, 256, 256, 261, 261, 269, 269, 294, 294, 295, 295, 325, 325, 326, 326, 328, 328, 331, 331, 338, 338, 344, 344, 350, 350, 352, 352, 361, 361, 365, 365, 371, 371, 373, 373, 378, 378, 385, 385, 394, 394, 401, 401, 418, 418, 420, 420, 434, 434, 435, 435], "q = (1/2, 1/2, 1/2)": [60, 60, 60, 60, 68, 68, 68, 68, 90, 90, 90, 90, 94, 94, 94, 94, 109, 109, 109, 109, 121, 121, 121, 121, 126, 126, 126, 126, 147, 147, 147, 147, 162, 162, 162, 162, 172, 172, 172, 172, 179, 179, 179, 179, 196, 196, 196, 196, 230, 230, 230, 230, 247, 247, 247, 247, 253, 253, 253, 253, 265, 265, 265, 265, 295, 295, 295, 295, 326, 326, 326, 326, 328, 328, 328, 328, 341, 341, 341, 341, 352, 352, 352, 352, 362, 362, 362, 362, 373, 373, 373, 373, 382, 382, 382, 382, 399, 399, 399, 399, 417, 417, 417, 417, 435, 435, 435, 435]}, "dispersion_cm-1": {"(ζ, 0, 0)": {"ζ = 0": [0, 0, 0, 35, 47, 63, 65, 66, 67, 68, 72, 74, 78, 89, 98, 100, 111, "…", 416, 420, 429, 469, 475], "ζ = 1/4*": [13, 15, 27, 32, 41, 63, 65, 65, 66, 67, 71, 73, 81, 88, 101, "…", 416, 419, 426, 470, 474], "ζ = 1/2": [24, 24, 29, 29, 51, 51, 64, 64, 67, 67, 72, 72, 86, 86, 103, 103, 111, 111, 115, 115, 124, 124, 128, 128, 139, 139, 148, 148, 149, 149, "…", 402, 402, 416, 416, 416, 416, 419, 419, 472, 472]}, "(0, ζ, 0)": {"ζ = 0": [0, 0, 0, 35, 46, 63, 65, 67, 68, 72, 74, 77, 78, 89, 98, 100, 111, "…", 416, 429, 446, 450, 469], "ζ = 1/4*": [24, 25, 46, 50, 51, 58, 65, 66, 71, 73, 77, 84, 86, 86, 97, "…", 423, 428, 445, 447, 459], "ζ = 1/2": [48, 48, 50, 50, 55, 55, 63, 63, 76, 76, 87, 87, 87, 87, 91, 91, 119, 119, 121, 121, 135, 135, 137, 137, 151, 151, 151, 151, 156, 156, "…", 399, 399, 411, 411, 416, 416, 441, 441, 444, 444]}, "(0, 0, ζ)": {"ζ = 0": [0, 0, 0, 35, 46, 63, 65, 66, 67, 68, 72, 77, 78, 89, 98, 100, 112, "…", 420, 424, 430, 450, 469], "ζ = 1/4*": [29, 32, 42, 59, 59, 59, 60, 62, 68, 75, 78, 79, 87, 88, 100, 102, 102, "…", 423, 423, 439, 442, 463], "ζ = 1/2": [38, 38, 54, 54, 66, 66, 73, 73, 77, 77, 79, 79, 97, 97, 106, 106, 107, 107, 109, 109, 111, 111, 116, 116, 119, 119, 126, 126, 137, 137, "…", 405, 405, 407, 407, 424, 424, 430, 430, 452, 452]}}, "density_of_states": {"bin_width_cm-1": 25, "percent_of_modes": [0, 2, 6, 6, 6, 8, 8, 6, 2, 9, 6, 2, 3, 11, 10, 5, 5, 3, 1]}, "mean_frequency_cm-1": 241, "mean_frequency_by_element_cm-1": {"Li": 287, "Sn": 148, "S": 219}, "debye_temperature_of_the_mean_frequency_K": 462, "widest_gap_cm-1": 0, "zero_point_energy_meV_per_atom": 44.8, "vibrational_free_energy_meV_per_atom": {"50 K": 44, "100 K": 42, "200 K": 28, "298 K": 5, "600 K": -107, "1000 K": -313}, "vibrational_entropy_J_per_K_mol_atoms": {"50 K": 2.5, "100 K": 7.8, "200 K": 18.5, "298 K": 26.7, "600 K": 42.9, "1000 K": 55.4}, "isochoric_heat_capacity_J_per_K_mol_atoms": {"50 K": 4.7, "100 K": 11.3, "200 K": 19.1, "298 K": 21.9, "600 K": 24.1, "1000 K": 24.6}, "isochoric_specific_heat_at_298_K_J_per_g_K": 0.717, "mean_on_site_force_constant_N_per_m": {"Li": 38, "Sn": 255, "S": 112}, "rms_displacement_along_one_axis_at_298_K_Å": {"Li": 0.182, "Sn": 0.108, "S": 0.119}, "rms_displacement_along_one_axis_at_0_K_Å": {"Li": 0.104, "Sn": 0.04, "S": 0.057}, "rms_displacement_by_axis_at_298_K_Å": {"Li": {"a": 0.149, "b": 0.196, "c": 0.196}, "Sn": {"a": 0.11, "b": 0.111, "c": 0.102}, "S": {"a": 0.12, "b": 0.118, "c": 0.119}}}, "ground_state": {"method": "r²SCAN", "program": "dft", "energy_above_hull_meV_per_atom": 0, "magnetic_order": "none"}, "notes_on_the_results": {"notes": ["The zone's boundary is listed only where a wave doubles the cell. The softest mode there has 45% of its kinetic energy on S and 45% on Sn, and moves the atoms mostly along b.", "The spectrum has no gap wider than 6 cm⁻¹.", "The remaining notes are on the crystal's structure and ground state.", "Learned potentials relaxed some other structures of this formula and put them higher, and DFT didn't calculate them, so one may still be lower."]}, "run_times": {"this_property": ["r²SCAN single point, 140 runs: from 10 s (36 atoms, 32 k-points) to 35 s (72 atoms, 16 k-points) on 16 vCPUs (AMD EPYC), summing to 57 min.", "r²SCAN DFPT permittivity and Born charges with their ground state (36 atoms, 24 k-points, further k-points of its own for the field's response): 61 s on 16 vCPUs (AMD EPYC).", "phonopy, phonon spectrum and thermal properties from given force constants (36 atoms): 7 s on 4 vCPUs (AMD EPYC).", "phonopy, phonon density of states from given force constants (36 atoms): 2 s on 4 vCPUs (AMD EPYC).", "phonopy, phonon dispersion from given force constants (36 atoms): 2 s on 4 vCPUs (AMD EPYC).", "Together these used 15 vCPU-hours."]}}